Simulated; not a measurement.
{"formula": "Zr2Si", "space_group": "I4/mcm", "property": "pair of antisites", "of": {"defect": "Si and Zr on each other's sites", "charge": 0}, "method": {"name": "r²SCAN supercell, relaxed in a fixed cell", "program": "dft", "known_error": "It wasn't checked against measurement; in seven tests a larger cell changed it by up to 0.34 eV, and may change it by more where the two atoms aren't neighbours or leave their sites."}, "notes": ["Two nearby atoms of unlike elements, from among Si and Zr, were exchanged in a supercell of 48 atoms that repeats every 10.6 Å, and all atoms were relaxed in the fixed cell."], "values": {"energy_to_exchange_two_nearby_atoms_eV": 4.31}, "structure": {"cell": {"a": 6.628, "c": 5.298}, "sites": [["Zr", "8h", 0.1576, 0.6576, 0], ["Si", "4a", 0, 0, 0.25]], "relaxed_in": "r²SCAN", "starting_structure": "a measured one from the Crystallography Open Database"}, "ground_state": {"method": "r²SCAN", "program": "dft", "energy_above_hull_meV_per_atom": 0, "magnetic_order": "none"}, "notes_on_the_results": {"notes": ["The pair is Si–Zr (2.83 Å), whose exchange takes 4.31 eV.", "The mean distance to the atoms that were nearest to each site goes from 2.79 to 3.05 Å with Zr on Si's site and from 2.94 to 2.99 Å with Si on Zr's site. The distances that shorten by 0.4 Å or more, to under 3.6 Å, are 1 Si–Zr from 3.37 to 2.76 Å, 1 Si–Zr from 3.53 to 2.86 Å and 1 Si–Si from 2.83 to 2.41 Å. Besides, 1 Si and 1 Zr move by 0.8 to 1.0 Å.", "A learned potential (PET-OMat) gave DFT its first guess, and found no other low minimum by pushing the atoms around this pair, leaving aside any in which it goes back."]}, "run_times": {"this_property": ["The learned potential PET-OMat, relaxations of a supercell with an antisite pair (48 atoms, 1 defect position): 26 s on 16 vCPUs (AMD EPYC).", "r²SCAN relaxation in a fixed cell, 2 runs (48 atoms, 3×3×3 k-mesh): 2.8 min (4 steps) and 4.1 min (6 steps) on 16 vCPUs (AMD EPYC).", "r²SCAN single point, 3 runs (48 atoms): from 3.2 min (3×3×3 k-mesh, spin-polarised) to 5.4 min (192 k-points) on 16 vCPUs (AMD EPYC), summing to 13 min.", "r²SCAN single point, 2 runs (6 atoms): 3 s (6×6×6 k-mesh) and 9 s (1,536 k-points) on 4 vCPUs (AMD EPYC).", "Together these used 5.3 vCPU-hours.", "Its runs, timed or not, include those on the perfect crystal."]}}